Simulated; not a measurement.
{"formula": "MnIn2SeS3", "space_group": "P1", "property": "refractive index and optical absorption", "method": {"name": "r²SCAN+rVV10 by independent particles, moved to HSE06's gap, without excitons, local fields, phonons or spin–orbit coupling", "program": "dft", "known_error": "We have no test on magnets, and in our tests on 54 other crystals with direct gaps over 1.2 eV, it missed the refractive index measured below the gap by 3% on average."}, "notes": ["In a magnet one shift for all transitions is crude, and those within an ion's own shell, which colour many such crystals, are missing.", "Spin–orbit coupling, which is left out, may change the gap and this spectrum.", "The onsets share the error of HSE06's gap. In our tests on eight chalcogenides of divalent manganese, HSE06 missed the measured gap by 0.3 eV on average, and was about 1 eV too narrow in the one oxide.", "The remaining notes are on the crystal's structure and ground state.", "Without a U, the gap in r²SCAN+rVV10 of a compound with moments on an open d shell can be several times too narrow.", "r²SCAN+rVV10 can choose the wrong magnetic order, or give one to a crystal that really has none."], "structure": {"cell": {"a": 5.595, "b": 5.634, "c": 6.836, "alpha": 113.71, "beta": 113.7, "gamma": 90.39}, "sites": [["Mn", "1a", 0, 0, 0], ["In", "1a", 0.2358, 0.7473, 0.4897], ["In", "1a", 0.4888, 0.5038, 0.9924], ["Se", "1a", 0.6385, 0.1366, 0.7183], ["S", "1a", 0.0934, 0.6168, 0.7373], ["S", "1a", 0.3769, 0.3648, 0.2511], ["S", "1a", 0.8595, 0.8963, 0.2511]], "relaxed_in": "r²SCAN+rVV10", "starting_structure": "a calculated one from the Open Quantum Materials Database"}, "values": {"refractive_index_at_long_wavelengths": 2.4, "electronic_permittivity": 5.75, "refractive_index_at_589_nm": 2.58, "refractive_index_at_589_nm_by_polarisation": {"at 53° from c": 2.55, "at 37° from b": 2.58, "at 38° from c": 2.6}, "birefringence_at_long_wavelengths": 0.041, "birefringence_at_589_nm": 0.058, "abbe_number": null, "onset_of_direct_absorption_at_1_per_μm_eV": 2.5, "onset_above_band_gap_eV": 0.1, "onset_of_direct_absorption_at_10_per_μm_eV": 3.31, "direct_absorption_at_589_nm_per_μm": 0, "efficiency_of_an_ideal_solar_cell_0.5_μm_thick_by_direct_absorption_percent": 12.5}, "ground_state": {"method": "r²SCAN+rVV10", "program": "dft", "energy_above_hull_meV_per_atom": 48, "magnetic_order": "antiferromagnetic"}, "notes_on_the_results": {"notes": ["Every transition is moved up by 0.70 eV, which makes the least direct gap 2.39 eV, as in HSE06. That is also its band gap.", "The transition across r²SCAN+rVV10's least direct gap is allowed: its Kane energy 2|p|²/m is 1.49 eV, as a mean over polarisations.", "Some polarisation reaches 1 per μm at 2.41 eV, and at 2.61 eV all of them do, a spread of 0.21 eV. The first polarisation lies at 22° from c and the last at 47° from b, 89° apart.", "Up to 9 eV, the mean ε₂, smoothed, has a peak of 7.7 at 7.0 eV.", "The mean index rises by 0.2168 from 656 to 486 nm, for an Abbe number of 7.3, which doesn't count, since the crystal absorbs at or near those wavelengths.", "Sunlight (AM1.5G) offers 7.6 mA/cm² above the band gap of 2.39 eV, of which a film 500 nm thick on a mirror, with no reflection at its front, absorbs 6.5. With only the radiative loss of a perfect absorber with that gap, a film's efficiency would be 12.5%."]}, "run_times": {"this_property": ["HSE06 single point with band energies (14 atoms, 24 k-points, bands at 4 k-points, spin-polarised): 61 s on 16 vCPUs (AMD EPYC).", "r²SCAN+rVV10 single point with independent-particle optics, 2 runs (14 atoms, 144 k-points, spin-polarised): 71 s (1 k-point for the optics, 35 empty bands) and 27 min (75 empty bands) on 16 vCPUs (AMD EPYC).", "Together these used 7.8 vCPU-hours."]}}